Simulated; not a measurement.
{"series": "Responses to fields and strains: Al0.67Sc0.33N with 1 Mg on cation sites and 1 X on cation sites, in a cell of 48 formula units, stress-free", "what_changes": "the element X", "about": "These values are gathered from the members' own records, and the series may have further members that aren't given here. A pair of members is compared in the methods that have both. The methods disagree on it if two put it in opposite orders, each by more than any stated margin, and it's otherwise too close to tell if one is within that margin. Signs are counted likewise. A percentage is null where the mean size is within the margin. Agreement between methods doesn't show that they're right.", "quantities": [{"quantity": "the wurtzite phase's static permittivity along c", "methods_and_checks": ["DFT, for one domain at 0 K, from structures that the learned potential PET-MAD proposed. Each functional has its own relaxations. Against measurements, the static permittivity of stress-free cells in r²SCAN+rVV10 had errors of −35 to +15% (9 values) in AlN and its alloys."], "members": [{"member": "Ti", "r²SCAN+rVV10": 13.44, "r²SCAN": 13.37, "PBEsol": 14.52, "LDA": 14.43, "HSE06": 13.25}, {"member": "Hf", "r²SCAN+rVV10": 13.39, "r²SCAN": 13.33, "PBEsol": 14.45, "LDA": 14.34, "HSE06": 13.22}, {"member": "Si", "r²SCAN+rVV10": 12.93, "r²SCAN": 12.89, "PBEsol": 13.91, "LDA": 13.78, "HSE06": 12.76}], "agreement": {"margin": 0.05, "all methods": {"on_each_member's_sign": {"agree": 3, "disagree": 0}, "on_each_pair's_order": {"agree": 2, "disagree": 0, "too_close_to_tell": 1}}, "r²SCAN against r²SCAN+rVV10": {"on_each_member's_sign": {"agree": 3, "disagree": 0}, "on_each_pair's_order": {"agree": 2, "disagree": 0, "too_close_to_tell": 1}, "mean_difference": -0.0567, "mean_absolute_difference_as_percent_of_the_mean_size": 0.4, "mean_absolute_difference_in_changes_between_members_as_percent_of_their_mean_size": 5.9}, "PBEsol against r²SCAN+rVV10": {"on_each_member's_sign": {"agree": 3, "disagree": 0}, "on_each_pair's_order": {"agree": 2, "disagree": 0, "too_close_to_tell": 1}, "mean_difference": 1.04, "mean_absolute_difference_as_percent_of_the_mean_size": 7.8, "mean_absolute_difference_in_changes_between_members_as_percent_of_their_mean_size": 19.6}, "LDA against r²SCAN+rVV10": {"on_each_member's_sign": {"agree": 3, "disagree": 0}, "on_each_pair's_order": {"agree": 2, "disagree": 0, "too_close_to_tell": 1}, "mean_difference": 0.93, "mean_absolute_difference_as_percent_of_the_mean_size": 7.0, "mean_absolute_difference_in_changes_between_members_as_percent_of_their_mean_size": 27.5}, "HSE06 against r²SCAN+rVV10": {"on_each_member's_sign": {"agree": 3, "disagree": 0}, "on_each_pair's_order": {"agree": 2, "disagree": 0, "too_close_to_tell": 1}, "mean_difference": -0.177, "mean_absolute_difference_as_percent_of_the_mean_size": 1.3, "mean_absolute_difference_in_changes_between_members_as_percent_of_their_mean_size": 3.9}}}, {"quantity": "the wurtzite phase's e33, in C/m²", "methods_and_checks": ["DFT, for one domain at 0 K, from structures that the learned potential PET-MAD proposed. Each functional has its own relaxations. Against measurements, the constants e of stress-free cells in r²SCAN+rVV10 had errors of −13 to +24% (14 values) in AlN and its alloys."], "members": [{"member": "Ti", "r²SCAN+rVV10": 2.64, "r²SCAN": 2.52, "PBEsol": 2.83, "LDA": 3.03, "HSE06": 2.64}, {"member": "Hf", "r²SCAN+rVV10": 2.62, "r²SCAN": 2.5, "PBEsol": 2.81, "LDA": 3.0, "HSE06": 2.62}, {"member": "Si", "r²SCAN+rVV10": 2.51, "r²SCAN": 2.4, "PBEsol": 2.67, "LDA": 2.84, "HSE06": 2.51}], "agreement": {"margin": 0.015, "all methods": {"on_each_member's_sign": {"agree": 3, "disagree": 0}, "on_each_pair's_order": {"agree": 3, "disagree": 0}}, "r²SCAN against r²SCAN+rVV10": {"on_each_member's_sign": {"agree": 3, "disagree": 0}, "on_each_pair's_order": {"agree": 3, "disagree": 0}, "mean_difference": -0.117, "mean_absolute_difference_as_percent_of_the_mean_size": 4.5, "mean_absolute_difference_in_changes_between_members_as_percent_of_their_mean_size": 7.7}, "PBEsol against r²SCAN+rVV10": {"on_each_member's_sign": {"agree": 3, "disagree": 0}, "on_each_pair's_order": {"agree": 3, "disagree": 0}, "mean_difference": 0.18, "mean_absolute_difference_as_percent_of_the_mean_size": 6.9, "mean_absolute_difference_in_changes_between_members_as_percent_of_their_mean_size": 23.1}, "LDA against r²SCAN+rVV10": {"on_each_member's_sign": {"agree": 3, "disagree": 0}, "on_each_pair's_order": {"agree": 3, "disagree": 0}, "mean_difference": 0.367, "mean_absolute_difference_as_percent_of_the_mean_size": 14.2, "mean_absolute_difference_in_changes_between_members_as_percent_of_their_mean_size": 46.2}, "HSE06 against r²SCAN+rVV10": {"on_each_member's_sign": {"agree": 3, "disagree": 0}, "on_each_pair's_order": {"agree": 3, "disagree": 0}, "mean_difference": 0.0, "mean_absolute_difference_as_percent_of_the_mean_size": 0.0, "mean_absolute_difference_in_changes_between_members_as_percent_of_their_mean_size": 0.0}}}, {"quantity": "the wurtzite phase's d33 with its plane clamped, in pm/V", "methods_and_checks": ["DFT, for one domain at 0 K, from structures that the learned potential PET-MAD proposed. Each functional has its own relaxations. Against measurements, the constants d of stress-free cells in r²SCAN+rVV10 had errors of −22 to +28% (9 values) in AlN and its alloys."], "members": [{"member": "Ti", "r²SCAN+rVV10": 13.39, "r²SCAN": 12.48, "PBEsol": 16.4, "LDA": 17.47, "HSE06": 13.44}, {"member": "Hf", "r²SCAN+rVV10": 13.16, "r²SCAN": 12.29, "PBEsol": 16.12, "LDA": 17.11, "HSE06": 13.24}, {"member": "Si", "r²SCAN+rVV10": 12.05, "r²SCAN": 11.29, "PBEsol": 14.42, "LDA": 15.27, "HSE06": 12.09}], "agreement": {"margin": 0.05, "all methods": {"on_each_member's_sign": {"agree": 3, "disagree": 0}, "on_each_pair's_order": {"agree": 3, "disagree": 0}}, "r²SCAN against r²SCAN+rVV10": {"on_each_member's_sign": {"agree": 3, "disagree": 0}, "on_each_pair's_order": {"agree": 3, "disagree": 0}, "mean_difference": -0.847, "mean_absolute_difference_as_percent_of_the_mean_size": 6.6, "mean_absolute_difference_in_changes_between_members_as_percent_of_their_mean_size": 11.2}, "PBEsol against r²SCAN+rVV10": {"on_each_member's_sign": {"agree": 3, "disagree": 0}, "on_each_pair's_order": {"agree": 3, "disagree": 0}, "mean_difference": 2.78, "mean_absolute_difference_as_percent_of_the_mean_size": 21.6, "mean_absolute_difference_in_changes_between_members_as_percent_of_their_mean_size": 47.8}, "LDA against r²SCAN+rVV10": {"on_each_member's_sign": {"agree": 3, "disagree": 0}, "on_each_pair's_order": {"agree": 3, "disagree": 0}, "mean_difference": 3.75, "mean_absolute_difference_as_percent_of_the_mean_size": 29.1, "mean_absolute_difference_in_changes_between_members_as_percent_of_their_mean_size": 64.2}, "HSE06 against r²SCAN+rVV10": {"on_each_member's_sign": {"agree": 3, "disagree": 0}, "on_each_pair's_order": {"agree": 3, "disagree": 0}, "mean_difference": 0.0567, "mean_absolute_difference_as_percent_of_the_mean_size": 0.4, "mean_absolute_difference_in_changes_between_members_as_percent_of_their_mean_size": 3.0}}}, {"quantity": "the wurtzite phase's thickness coupling kt², in %", "methods_and_checks": ["DFT, for one domain at 0 K, from structures that the learned potential PET-MAD proposed. Each functional has its own relaxations. Against measurements, the coupling of stress-free cells in r²SCAN+rVV10 had errors of −4 to +94% (7 values) in AlN and its alloys."], "members": [{"member": "Ti", "r²SCAN+rVV10": 22.9, "r²SCAN": 21.0, "PBEsol": 26.6, "LDA": 29.3, "HSE06": 23.2}, {"member": "Hf", "r²SCAN+rVV10": 22.5, "r²SCAN": 20.7, "PBEsol": 26.1, "LDA": 28.8, "HSE06": 22.9}, {"member": "Si", "r²SCAN+rVV10": 20.9, "r²SCAN": 19.2, "PBEsol": 23.8, "LDA": 26.2, "HSE06": 21.2}], "agreement": {"margin": 0.15, "all methods": {"on_each_member's_sign": {"agree": 3, "disagree": 0}, "on_each_pair's_order": {"agree": 3, "disagree": 0}}, "r²SCAN against r²SCAN+rVV10": {"on_each_member's_sign": {"agree": 3, "disagree": 0}, "on_each_pair's_order": {"agree": 3, "disagree": 0}, "mean_difference": -1.8, "mean_absolute_difference_as_percent_of_the_mean_size": 8.1, "mean_absolute_difference_in_changes_between_members_as_percent_of_their_mean_size": 10.0}, "PBEsol against r²SCAN+rVV10": {"on_each_member's_sign": {"agree": 3, "disagree": 0}, "on_each_pair's_order": {"agree": 3, "disagree": 0}, "mean_difference": 3.4, "mean_absolute_difference_as_percent_of_the_mean_size": 15.4, "mean_absolute_difference_in_changes_between_members_as_percent_of_their_mean_size": 40.0}, "LDA against r²SCAN+rVV10": {"on_each_member's_sign": {"agree": 3, "disagree": 0}, "on_each_pair's_order": {"agree": 3, "disagree": 0}, "mean_difference": 6.0, "mean_absolute_difference_as_percent_of_the_mean_size": 27.1, "mean_absolute_difference_in_changes_between_members_as_percent_of_their_mean_size": 55.0}, "HSE06 against r²SCAN+rVV10": {"on_each_member's_sign": {"agree": 3, "disagree": 0}, "on_each_pair's_order": {"agree": 3, "disagree": 0}, "mean_difference": 0.333, "mean_absolute_difference_as_percent_of_the_mean_size": 1.5, "mean_absolute_difference_in_changes_between_members_as_percent_of_their_mean_size": 5.0}}}, {"quantity": "the wurtzite phase's C33, in GPa", "methods_and_checks": ["DFT, for one domain at 0 K, from structures that the learned potential PET-MAD proposed. Each functional has its own relaxations. Against measurements, the stiffness of stress-free cells in r²SCAN+rVV10 had errors of −16 to +14% (19 values) in AlN and its alloys."], "members": [{"member": "Ti", "r²SCAN+rVV10": 197.0, "r²SCAN": 202.0, "PBEsol": 173.0, "LDA": 174.0, "HSE06": 196.0}, {"member": "Hf", "r²SCAN+rVV10": 199.0, "r²SCAN": 203.0, "PBEsol": 174.0, "LDA": 175.0, "HSE06": 198.0}, {"member": "Si", "r²SCAN+rVV10": 208.0, "r²SCAN": 212.0, "PBEsol": 185.0, "LDA": 186.0, "HSE06": 208.0}], "agreement": {"margin": 1.5, "all methods": {"on_each_member's_sign": {"agree": 3, "disagree": 0}, "on_each_pair's_order": {"agree": 2, "disagree": 0, "too_close_to_tell": 1}}, "r²SCAN against r²SCAN+rVV10": {"on_each_member's_sign": {"agree": 3, "disagree": 0}, "on_each_pair's_order": {"agree": 2, "disagree": 0, "too_close_to_tell": 1}, "mean_difference": 4.33, "mean_absolute_difference_as_percent_of_the_mean_size": 2.2, "mean_absolute_difference_in_changes_between_members_as_percent_of_their_mean_size": 9.1}, "PBEsol against r²SCAN+rVV10": {"on_each_member's_sign": {"agree": 3, "disagree": 0}, "on_each_pair's_order": {"agree": 2, "disagree": 0, "too_close_to_tell": 1}, "mean_difference": -24.0, "mean_absolute_difference_as_percent_of_the_mean_size": 11.9, "mean_absolute_difference_in_changes_between_members_as_percent_of_their_mean_size": 18.2}, "LDA against r²SCAN+rVV10": {"on_each_member's_sign": {"agree": 3, "disagree": 0}, "on_each_pair's_order": {"agree": 2, "disagree": 0, "too_close_to_tell": 1}, "mean_difference": -23.0, "mean_absolute_difference_as_percent_of_the_mean_size": 11.4, "mean_absolute_difference_in_changes_between_members_as_percent_of_their_mean_size": 18.2}, "HSE06 against r²SCAN+rVV10": {"on_each_member's_sign": {"agree": 3, "disagree": 0}, "on_each_pair's_order": {"agree": 3, "disagree": 0}, "mean_difference": -0.667, "mean_absolute_difference_as_percent_of_the_mean_size": 0.3, "mean_absolute_difference_in_changes_between_members_as_percent_of_their_mean_size": 9.1}}}]}